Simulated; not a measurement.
{"formula": "Bi2MnTe4", "space_group": "R-3m", "property": "electric field gradients and quadrupole couplings", "method": {"name": "r²SCAN+rVV10", "program": "dft", "known_error": "In our tests on 74 crystals, none a known magnet or with a U, 83 quadrupole couplings lay typically 10% from the measured ones, but small ones can be far off, and in four salts with nearly degenerate d orbitals Fe's Mössbauer splittings were mostly 1.6 to 3 times too large."}, "notes": ["The gradients are for atoms at rest. Vzz is the tensor's principal value of largest size. A coupling is the size of eQVzz/h, for the isotope's tabulated quadrupole moment Q (Stone, IAEA, INDC(NDS)-0833, 2021, and for Bi arXiv:2503.19488). A site's number counts its element's sites in the structure's order. The gradients are calculated with harder PAW data than usual, which can change the gradients at elements other than Bi by about a tenth.", "Spin–orbit coupling is left out, which can move the gradients at and beside Bi and Te. In our tests it moved some heavy elements' by next to nothing, and Bi's in Bi₂Se₃ by over half.", "The gradients are those of the magnetic state, whose order, uneven filling of the orbitals or slight distortion can give a site a gradient or an asymmetry that the structure's symmetry forbids. Where it makes a site's atoms differ, the largest is given. An NQR line leaves out the hyperfine field of that order, which would split it.", "The remaining notes are on the crystal's structure and ground state.", "Without spin–orbit coupling, the gap in r²SCAN+rVV10 of a compound of Pb, Bi or Po can be far wider than the real one, as it is in PbTe and Bi₂Te₃.", "With spin–orbit coupling a gap in r²SCAN+rVV10 is usually too narrow, so it needn't be nearer the real one than the gap without.", "r²SCAN+rVV10 can choose the wrong magnetic order, or give one to a crystal that really has none."], "structure": {"cell": {"a": 4.311, "c": 41.716}, "sites": [["Bi", "6c", 0, 0, 0.4217], ["Mn", "3a", 0, 0, 0], ["Te", "6c", 0, 0, 0.1299], ["Te", "6c", 0, 0, 0.2963]], "relaxed_in": "r²SCAN+rVV10", "starting_structure": "a measured one from the Crystallography Open Database"}, "values": {"sites": {"Bi": {"Vzz_1e21_V_per_m2": 2.61, "asymmetry": 0.0, "Vzz_axis": "along c", "isotope": "209Bi", "quadrupole_coupling_size_MHz": 26.6, "highest_NQR_line_MHz": 4.43}, "Mn": {"Vzz_1e21_V_per_m2": 0.39, "asymmetry": 0.0, "isotope": "55Mn", "quadrupole_coupling_size_MHz": 3.09, "highest_NQR_line_MHz": 0.926}, "Te1": {"Vzz_1e21_V_per_m2": -2.36, "asymmetry": 0.0}, "Te2": {"Vzz_1e21_V_per_m2": 6.79, "asymmetry": 0.0}}}, "ground_state": {"method": "r²SCAN+rVV10", "program": "dft", "energy_above_hull_meV_per_atom": 14, "magnetic_order": "antiferromagnetic"}, "notes_on_the_results": {"notes": ["By Löwdin's projections, Bi's p orbital along the axis of Vzz holds 0.86 electrons, and the two across it 0.87 each on average. These counts move charge from anions to cations, so they compare only between sites with like neighbours, and to about 0.03 electron. So small an imbalance says little about the gradient."]}, "run_times": {"this_property": ["r²SCAN+rVV10 single point with electric field gradients (14 atoms, 100 k-points, spin-polarised, 800 eV cutoff): 60 s on 16 vCPUs (AMD EPYC).", "r²SCAN+rVV10 single point (14 atoms, 100 k-points, spin-polarised): 29 s on 16 vCPUs (AMD EPYC).", "Together these used 24 vCPU-minutes."]}}